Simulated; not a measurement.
{"formula": "RaHgF4", "space_group": "C2/c", "property": "refractive index and optical absorption", "method": {"name": "r²SCAN by independent particles, moved to HSE06's gap, without excitons, local fields, phonons or spin–orbit coupling", "program": "dft", "known_error": "In our tests on 54 crystals with direct gaps over 1.2 eV, it missed the refractive index measured below the gap by 3% on average, while Abbe numbers were about a quarter too high, and absorption near the edge was often only half the measured."}, "notes": ["If p, d or f levels of Hg form a band edge, spin–orbit coupling mixes them, which can brighten a weak or forbidden transition, though not one that parity forbids, and can shrink the spread between polarisations.", "The onsets rest on HSE06's gap, which is too narrow in such halides, and leave out excitons, which lower a real edge and so take back part of that error. In our tests on five, that gap lay from 1.5 eV under the measured edge of absorption to 0.3 above it.", "The remaining notes are on the crystal's structure and ground state.", "Nearly all the compounds of Ra from which the hull is built are copies of like elements' compounds, so a missing competing phase is likelier than usual.", "The gap of a halide in r²SCAN is typically 25 to 35% too narrow, by our tests.", "With spin–orbit coupling a gap in r²SCAN is usually too narrow, so it needn't be nearer the real one than the gap without."], "caution": "Some of these results are doubtful; see the notes after them.", "structure": {"cell": {"a": 12.828, "b": 6.213, "c": 6.31, "beta": 114.18}, "sites": [["Ra", "4e", 0, 0.2289, 0.25], ["Hg", "4c", 0.25, 0.25, 0], ["F", "8f", 0.1088, 0.4211, -0.0004], ["F", "8f", 0.1473, 0.0336, 0.6481]], "relaxed_in": "r²SCAN", "starting_structure": "a guess, made by putting other elements into another crystal's structure, with its cell estimated from like compounds, by learned potentials and a fit to DFT's volumes"}, "values": {"refractive_index_at_long_wavelengths": 1.6, "electronic_permittivity": 2.55, "refractive_index_at_589_nm": 1.61, "refractive_index_at_589_nm_by_polarisation": {"nearly perpendicular to the ab plane": 1.59, "along b": 1.61, "at 6° from a": 1.64}, "birefringence_at_long_wavelengths": 0.044, "birefringence_at_589_nm": 0.046, "abbe_number": 52, "onset_of_direct_absorption_at_1_per_μm_eV": 5.21, "onset_above_band_gap_eV": 0.85, "onset_of_direct_absorption_at_10_per_μm_eV": 5.97, "direct_absorption_at_589_nm_per_μm": 0, "efficiency_of_an_ideal_solar_cell_0.5_μm_thick_by_direct_absorption_percent": 0.0}, "ground_state": {"method": "r²SCAN", "program": "dft", "energy_above_hull_meV_per_atom": 24, "magnetic_order": "none"}, "notes_on_the_results": {"notes": ["Every transition is moved up by 1.30 eV, which makes the least direct gap 4.41 eV, as in HSE06. The band gap in HSE06 is 4.36 eV, and without phonons nothing is absorbed between the two.", "The transition across r²SCAN's least direct gap, at Γ, is forbidden or nearly so: its Kane energy 2|p|²/m is under 0.01 eV. The first transition at that point whose mean Kane energy is 1 eV or more lies 1.40 eV higher.", "Direct absorption that is under 1 per μm, but can still matter in a thick piece, begins at the least direct gap of 4.41 eV.", "Some polarisation reaches 1 per μm at 5.05 eV, and at 5.52 eV all of them do, a spread of 0.48 eV. The first polarisation lies at 36° from c and the last at 10° from a, 68° apart.", "Up to 11 eV, the mean ε₂, smoothed by 0.1 eV, has peaks of 1.3 at 6.9 eV and 1.6 at 9.0 eV.", "Spin–orbit coupling, which is left out, narrows the least direct gap by 0.14 eV, and may move the onsets by as much.", "The remaining notes are on the crystal's structure and ground state.", "The crystal's relaxation moved far from the starting structure.", "Another structure of this formula, one built by analogy with a form of BaZnF₄, in space group Cmc2_1, lies 16 meV per atom below the crystal."]}, "run_times": {"this_property": ["HSE06 single point with band energies (12 atoms, 3×3×3 k-mesh, bands at 7 k-points): 29 s on 16 vCPUs (Intel Xeon).", "r²SCAN single point with independent-particle optics, 2 runs (12 atoms, 75 k-points): 20 s (1 k-point for the optics, 32 empty bands) and 6.8 min (56 empty bands, k·p interpolation between the k-points) on 4 vCPUs (Intel Xeon).", "Together these used 36 vCPU-minutes."]}}